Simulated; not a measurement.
{"formula": "Tl3In2Br5", "space_group": "C2/m", "property": "relaxed structure and formation energy", "method": {"name": "r²SCAN+rVV10", "program": "our DFT code"}, "notes": ["A learned potential took the relaxation's first steps, and DFT finished it. No distortion of lower symmetry was looked for, except any that an order of spins or orbitals brings, so the crystal may be unstable against one.", "The values with spin–orbit coupling rest on a further run, with no atom moved. All the others leave it out. In our tests on six compounds, our DFT code and VASP differed by 0.01 eV per atom on average in the coupling's effect on the formation energy.", "The hull is built from a list of measured and predicted phases of these elements, in the same method. Most of those were relaxed by a learned potential and then loosely by DFT, which in a few left the potential's cell as it was.", "Without spin–orbit coupling, which lowers free atoms of Tl, Pb, Bi and Po, the cohesive energy is too high.", "A label such as Tl1 counts that element's sites, in the structure's order.", "The formation energy is relative to hcp Tl, fcc In and solid Br₂.", "Our list of phases has no other structure of this formula, so none was compared.", "Without spin–orbit coupling, the gap in r²SCAN+rVV10 of a halide of Tl or Pb is typically about 10% too narrow.", "With spin–orbit coupling a gap in r²SCAN+rVV10 is usually too narrow, so it needn't be nearer the real one than the gap without."], "structure": {"cell": {"a": 15.438, "b": 4.658, "c": 11.379, "beta": 119.42}, "sites": [["Tl", "2a", 0, 0, 0], ["Tl", "4i", 0.2017, 0, 0.7998], ["In", "4i", 0.4009, 0, 0.5993], ["Br", "2c", 0, 0, 0.5], ["Br", "4i", 0.1992, 0, 0.3024], ["Br", "4i", 0.4004, 0, 0.1017]], "relaxed_in": "r²SCAN+rVV10", "before_relaxation": {"source": "a calculated one from the Alexandria database", "space_group": "C2/m", "cell": {"a": 15.767, "b": 4.762, "c": 11.609, "beta": 119.33}, "sites": [["Tl", "2a", 0, 0, 0], ["Tl", "4i", 0.2017, 0, 0.7996], ["In", "4i", 0.4009, 0, 0.5995], ["Br", "2c", 0, 0, 0.5], ["Br", "4i", 0.1992, 0, 0.3028], ["Br", "4i", 0.4005, 0, 0.1018]]}}, "values": {"formation_energy_eV_per_atom": -0.818, "energy_above_hull_meV_per_atom": 51, "cohesive_energy_eV_per_atom": 2.79, "band_gap_eV": 1.7, "gap_is_direct": false, "least_direct_gap_eV": 1.71, "density_g_per_cm3": 5.79, "volume_Å3_per_atom": 35.64, "magnetic_order": "none", "formation_energy_with_spin_orbit_eV_per_atom": -0.764, "band_gap_with_spin_orbit_eV": 1.56, "least_direct_gap_with_spin_orbit_eV": 1.56, "dimensions_of_bonding": 3, "is_polar": false, "nearest_neighbours_Å": {"In–Br": 3.28, "Tl–Br": 3.3}, "neighbours": {"Tl1": "6 Br at 3.30 Å [TlBr₆ octahedron]", "Tl2": "6 Br at 3.30 Å [TlBr₆ octahedron]", "In": "6 Br at 3.28 Å [InBr₆ octahedron]", "Br1": "4 In at 3.28 Å and 2 Tl at 3.30 Å", "Br2": "3 In at 3.28 Å and 3 Tl at 3.30 Å", "Br3": "1 In at 3.28 Å and 5 Tl at 3.30 Å"}, "lowest_mixture_of_other_formulas": [{"formula": "TlBr", "space_group": "Pm-3m", "share_of_atoms": 0.6, "formation_energy_eV_per_atom": -0.954, "structure_is_from": "the Materials Project"}, {"formula": "InBr", "space_group": "Cmcm", "share_of_atoms": 0.4, "formation_energy_eV_per_atom": -0.741, "structure_is_from": "the Materials Project"}], "energy_above_that_mixture_meV_per_atom": 51}, "notes_on_the_results": {"notes": ["Through its 6 Br, Tl1 shares edges with 8 Tl and 4 In, and corners with 4 Tl (Tl–Br–Tl 179°) and 2 In. Through its 6 Br, Tl2 shares edges with 7 Tl and 5 In, and corners with 3 Tl (Tl–Br–Tl 179 to 180°) and 3 In. Through its 6 Br, In shares edges with 7 Tl and 5 In, and corners with 4 Tl and 2 In (In–Br–In 180°).", "The relaxed crystal is itself among the listed phases, one from Alexandria.", "No moments survive from a start with parallel spins.", "The band gap is indirect, from the zone-boundary point k = (0.5, 0.5, −0.5) to the zone-boundary point k = (1, 0, −0.5). The least direct gap lies at the zone-boundary point k = (0.5, 0.5, −0.5). Here k is in the reciprocal axes of the conventional cell."], "on_the_method": {"known_error": "On compounds with a large volume per atom in our tests, it missed measured formation enthalpies by 0.06 eV per atom and volumes by 1.7% on average. Its competing phases and elements may have used any of our builds. Put on one zero, their energies agreed within 0.13 meV per atom in nine of ten, but about one magnetic run in fifty ended in another state."}}, "run_times": {"relaxation_and_ground_state": ["The learned potential PET-MAD, first guess at the structure, which DFT may not use (10 atoms): 21 s on 4 vCPUs (Intel Xeon).", "Our DFT code, r²SCAN+rVV10 single point, 2 runs (10 atoms): 15 s (24 k-points) and 16 s (30 k-points, spin-polarised) on 4 vCPUs (Intel Xeon).", "Our DFT code, r²SCAN+rVV10 relaxation, 2 runs (10 atoms): 6 s (108 k-points, 2 steps) and 9 s (30 k-points, 5 steps) on 16 vCPUs.", "Our DFT code, r²SCAN+rVV10 single point with band energies, 2 runs (10 atoms, 30 k-points): 5 s (bands at 38 k-points) and 9 s (bands at 63 k-points) on 16 vCPUs (Intel Xeon).", "Our DFT code, r²SCAN+rVV10+SOC single point with band energies, 2 runs (10 atoms, 24 k-points): 9 s (bands at 8 k-points) and 20 s (with a search for the band edges over many further k-points) on 16 vCPUs (Intel Xeon).", "Together these used 19 vCPU-minutes."]}}